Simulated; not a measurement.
{"material": "amorphous Si₀.₈Zr₀.₂O₁.₄₅N₀.₃₆ on 4H-SiC", "family": "amorphous insulators on GaN and silicon carbide", "design": {"channel": "4H-SiC", "host": "Si", "guest": "Zr", "share": 0.2, "nitrogen": 0.2}, "what": "one periodic stack of amorphous Si₀.₈Zr₀.₂O₁.₄₅N₀.₃₆ and 4H-SiC(0001), with two interfaces", "formula": "Zr8C120H24N16O66Si151", "method": "Quenched from the melt with the learned potential PET-MAD, and partly relaxed in r²SCAN with the channel's inner planes held. The barriers use this stack's line-up, HSE06 edges for the channel, and dielectric-dependent PBE0 edges for the vibrating glass. The channel is two mirrored halves, whose backs are capped with hydrogen and face each other across a gap.", "check_against_measurements": {"summary": "Barriers for holes were compared with 18 photoemission values from three groups, mostly of simple oxides on GaN. A change of insulator within one group's values was 0.63 eV off, against 1.03 eV for predicting no change, but among the metal oxides alone it was hardly better than predicting no change. Barriers for electrons failed the same check (1.6 eV off, no better than no change), and oxynitrides, the interface's own dipole and the other properties are unchecked.", "properties": {"barrier for holes": {"bar": "missed, with an error in a change of 0.63 eV, where 0.5 was allowed and predicting no change gives 1.03", "least_change_taken_as_resolved": "0.65 eV"}}, "failed": {"barrier for electrons": "an error in a change of 1.63 eV, against a bar of 0.50 and 1.60 for predicting no change"}}, "known_limit": "Against 12 measured cases on GaN and SiC, ten of this method's conduction edges were within about 0.8 eV, as often high as low. MgO's was about 3 eV too low, and that of an oxide of Al and Ti 1.5 eV too high. So a change in the barrier for electrons between insulators was no better than predicting none.", "caveats": ["By our own rule, a cell is partly crystallised if its cations' strongest Bragg peak is over half a perfect crystal's. Glassy ones have 0.15 to 0.4 of it, and some lie between.", "The hybrid's gaps of these glasses can miss those of real films by about 2 eV either way. Silica's is 9.9 eV against a measured 8.9 (Afanas'ev and Stesmans, 2000), and MgO's barriers on GaN are 2.3 eV for holes and 0.1 for electrons, against a measured 1.2 and 2.8 (Supardan and colleagues, 2019)."], "against_photoemission": "This very pair wasn't compared. In the check's SiO₂ on 4H-SiC, the insulator's conduction edge over the channel's valence edge is 0.13 eV above one group's measured value, and the barrier for holes is 0.88 eV above one group's measured value. Nitrogen moves the valence edge, and this design may miss by another amount.", "quench_ps": 13.8, "partly_crystallised": false, "strongest_bragg_peak_of_the_cations": 0.192, "barriers_ev": {"electrons": 2.093, "holes": 1.545}, "r2scan_gap_at_one_k_point_ev": 2.381, "largest_force_left_ev_angstrom": 0.118, "structure_from_learned_potential": {"lattice_angstrom": [[9.228, 5.328, 0.0], [-9.228, 5.328, 0.0], [0.0, 0.0, 44.433]], "sites_fractional": [["Si", 0.0062, 0.5042, 0.6141], ["Si", 0.1607, 0.8364, 0.6183], ["Si", 0.007, 0.0093, 0.6178], ["Si", 0.1753, 0.3359, 0.6174], ["Si", 0.3392, 0.6748, 0.6186], ["Si", 0.337, 0.171, 0.6144], ["Si", 0.5065, 0.508, 0.6174], ["Si", 0.6666, 0.8388, 0.6175], ["Si", 0.5011, 0.003, 0.6149], ["Si", 0.6671, 0.341, 0.6161], ["Si", 0.8347, 0.6852, 0.6151], ["Si", 0.8328, 0.1772, 0.6214], ["C", 0.17, 0.672, 0.6042], ["C", 0.3319, 0.9999, 0.6029], ["C", 0.1699, 0.1717, 0.601], ["C", 0.336, 0.5061, 0.6042], ["C", 0.5009, 0.8363, 0.6016], ["C", 0.5029, 0.3396, 0.6019], ["C", 0.6649, 0.6732, 0.6008], ["C", 0.8361, 0.0087, 0.6059], ["C", 0.6695, 0.1736, 0.6032], ["C", 0.839, 0.5099, 0.6045], ["C", 0.0044, 0.8436, 0.6015], ["C", 0.0037, 0.3356, 0.6048], ["Si", 0.1674, 0.6676, 0.5603], ["Si", 0.3323, 0.9994, 0.5601], ["Si", 0.1669, 0.1673, 0.5596], ["Si", 0.3343, 0.5013, 0.5608], ["Si", 0.5, 0.8328, 0.5598], ["Si", 0.5004, 0.3345, 0.5598], ["Si", 0.6658, 0.6681, 0.5596], ["Si", 0.8337, 0.0017, 0.5615], ["Si", 0.6674, 0.1674, 0.5604], ["Si", 0.8345, 0.5018, 0.5602], ["Si", 0.0011, 0.8361, 0.5598], ["Si", 0.0003, 0.3329, 0.5606], ["C", 0.1667, 0.5, 0.546], ["C", 0.3333, 0.8333, 0.546], ["C", 0.1667, 1.0, 0.546], ["C", 0.3333, 0.3333, 0.546], ["C", 0.5, 0.6667, 0.546], ["C", 0.5, 0.1667, 0.546], ["C", 0.6667, 0.5, 0.546], ["C", 0.8333, 0.8333, 0.546], ["C", 0.6667, 1.0, 0.546], ["C", 0.8333, 0.3333, 0.546], ["C", 0.0, 0.6667, 0.546], ["C", 0.0, 0.1667, 0.546], ["Si", 0.1667, 0.5, 0.5034], ["Si", 0.3333, 0.8333, 0.5034], ["Si", 0.1667, 1.0, 0.5034], ["Si", 0.3333, 0.3333, 0.5034], ["Si", 0.5, 0.6667, 0.5034], ["Si", 0.5, 0.1667, 0.5034], ["Si", 0.6667, 0.5, 0.5034], ["Si", 0.8333, 0.8333, 0.5034], ["Si", 0.6667, 1.0, 0.5034], ["Si", 0.8333, 0.3333, 0.5034], ["Si", 0.0, 0.6667, 0.5034], ["Si", 0.0, 0.1667, 0.5034], ["C", 0.1667, 0.6667, 0.4892], ["C", 0.3333, 0.0, 0.4892], ["C", 0.1667, 0.1667, 0.4892], ["C", 0.3333, 0.5, 0.4892], ["C", 0.5, 0.8333, 0.4892], ["C", 0.5, 0.3333, 0.4892], ["C", 0.6667, 0.6667, 0.4892], ["C", 0.8333, 0.0, 0.4892], ["C", 0.6667, 0.1667, 0.4892], ["C", 0.8333, 0.5, 0.4892], ["C", 0.0, 0.8333, 0.4892], ["C", 0.0, 0.3333, 0.4892], ["Si", 0.1667, 0.6667, 0.4467], ["Si", 0.3333, 0.0, 0.4467], ["Si", 0.1667, 0.1667, 0.4467], ["Si", 0.3333, 0.5, 0.4467], ["Si", 0.5, 0.8333, 0.4467], ["Si", 0.5, 0.3333, 0.4467], ["Si", 0.6667, 0.6667, 0.4467], ["Si", 0.8333, 0.0, 0.4467], ["Si", 0.6667, 0.1667, 0.4467], ["Si", 0.8333, 0.5, 0.4467], ["Si", 0.0, 0.8333, 0.4467], ["Si", 0.0, 0.3333, 0.4467], ["C", 1.0, 0.5, 0.4327], ["C", 0.1667, 0.8333, 0.4327], ["C", 0.0, 0.0, 0.4327], ["C", 0.1667, 0.3333, 0.4327], ["C", 0.3333, 0.6667, 0.4327], ["C", 0.3333, 0.1667, 0.4327], ["C", 0.5, 0.5, 0.4327], ["C", 0.6667, 0.8333, 0.4327], ["C", 0.5, 1.0, 0.4327], ["C", 0.6667, 0.3333, 0.4327], ["C", 0.8333, 0.6667, 0.4327], ["C", 0.8333, 0.1667, 0.4327], ["Si", 1.0, 0.5, 0.3901], ["Si", 0.1667, 0.8333, 0.3901], ["Si", 0.0, 0.0, 0.3901], ["Si", 0.1667, 0.3333, 0.3901], ["Si", 0.3333, 0.6667, 0.3901], ["Si", 0.3333, 0.1667, 0.3901], ["Si", 0.5, 0.5, 0.3901], ["Si", 0.6667, 0.8333, 0.3901], ["Si", 0.5, 1.0, 0.3901], ["Si", 0.6667, 0.3333, 0.3901], ["Si", 0.8333, 0.6667, 0.3901], ["Si", 0.8333, 0.1667, 0.3901], ["C", 0.1667, 0.6667, 0.3759], ["C", 0.3333, 0.0, 0.3759], ["C", 0.1667, 0.1667, 0.3759], ["C", 0.3333, 0.5, 0.3759], ["C", 0.5, 0.8333, 0.3759], ["C", 0.5, 0.3333, 0.3759], ["C", 0.6667, 0.6667, 0.3759], ["C", 0.8333, 0.0, 0.3759], ["C", 0.6667, 0.1667, 0.3759], ["C", 0.8333, 0.5, 0.3759], ["C", 0.0, 0.8333, 0.3759], ["C", 0.0, 0.3333, 0.3759], ["H", 0.1667, 0.6667, 0.3518], ["H", 0.3333, 0.0, 0.3518], ["H", 0.1667, 0.1667, 0.3518], ["H", 0.3333, 0.5, 0.3518], ["H", 0.5, 0.8333, 0.3518], ["H", 0.5, 0.3333, 0.3518], ["H", 0.6667, 0.6667, 0.3518], ["H", 0.8333, 0.0, 0.3518], ["H", 0.6667, 0.1667, 0.3518], ["H", 0.8333, 0.5, 0.3518], ["H", 0.0, 0.8333, 0.3518], ["H", 0.0, 0.3333, 0.3518], ["Si", 0.996, 0.4964, 0.9977], ["Si", 0.1662, 0.8327, 0.9993], ["Si", 0.999, 0.9985, 0.0025], ["Si", 0.1665, 0.3337, 0.0003], ["Si", 0.338, 0.6625, 0.9983], ["Si", 0.335, 0.1695, 0.0009], ["Si", 0.5054, 0.5008, 0.0004], ["Si", 0.6677, 0.8328, 0.0027], ["Si", 0.4994, 0.0054, 0.9969], ["Si", 0.6706, 0.3382, 0.0001], ["Si", 0.8339, 0.667, 0.0032], ["Si", 0.8328, 0.1618, 0.0006], ["C", 0.1679, 0.6637, 0.0115], ["C", 0.333, 0.0001, 0.0135], ["C", 0.1672, 0.1672, 0.0139], ["C", 0.3359, 0.498, 0.0138], ["C", 0.4989, 0.836, 0.0123], ["C", 0.5024, 0.3342, 0.015], ["C", 0.6663, 0.6667, 0.016], ["C", 0.8334, 0.9991, 0.0166], ["C", 0.6671, 0.1676, 0.0127], ["C", 0.8357, 0.5, 0.015], ["C", 0.0022, 0.8334, 0.0149], ["C", 0.9988, 0.3321, 0.0134], ["Si", 0.1668, 0.6658, 0.0556], ["Si", 0.3336, 0.9998, 0.0563], ["Si", 0.1671, 0.1672, 0.0568], ["Si", 0.334, 0.4998, 0.0566], ["Si", 0.4991, 0.8344, 0.056], ["Si", 0.5007, 0.3337, 0.057], ["Si", 0.6662, 0.6664, 0.0576], ["Si", 0.8333, 0.0, 0.0579], ["Si", 0.6663, 0.1667, 0.0561], ["Si", 0.8338, 0.4993, 0.057], ["Si", 0.0007, 0.8334, 0.0572], ["Si", 0.9996, 0.3334, 0.0563], ["C", 0.1667, 0.5, 0.0707], ["C", 0.3333, 0.8333, 0.0707], ["C", 0.1667, 1.0, 0.0707], ["C", 0.3333, 0.3333, 0.0707], ["C", 0.5, 0.6667, 0.0707], ["C", 0.5, 0.1667, 0.0707], ["C", 0.6667, 0.5, 0.0707], ["C", 0.8333, 0.8333, 0.0707], ["C", 0.6667, 1.0, 0.0707], ["C", 0.8333, 0.3333, 0.0707], ["C", 0.0, 0.6667, 0.0707], ["C", 0.0, 0.1667, 0.0707], ["Si", 0.1667, 0.5, 0.1133], ["Si", 0.3333, 0.8333, 0.1133], ["Si", 0.1667, 1.0, 0.1133], ["Si", 0.3333, 0.3333, 0.1133], ["Si", 0.5, 0.6667, 0.1133], ["Si", 0.5, 0.1667, 0.1133], ["Si", 0.6667, 0.5, 0.1133], ["Si", 0.8333, 0.8333, 0.1133], ["Si", 0.6667, 1.0, 0.1133], ["Si", 0.8333, 0.3333, 0.1133], ["Si", 0.0, 0.6667, 0.1133], ["Si", 0.0, 0.1667, 0.1133], ["C", 0.1667, 0.6667, 0.1275], ["C", 0.3333, 0.0, 0.1275], ["C", 0.1667, 0.1667, 0.1275], ["C", 0.3333, 0.5, 0.1275], ["C", 0.5, 0.8333, 0.1275], ["C", 0.5, 0.3333, 0.1275], ["C", 0.6667, 0.6667, 0.1275], ["C", 0.8333, 0.0, 0.1275], ["C", 0.6667, 0.1667, 0.1275], ["C", 0.8333, 0.5, 0.1275], ["C", 0.0, 0.8333, 0.1275], ["C", 0.0, 0.3333, 0.1275], ["Si", 0.1667, 0.6667, 0.17], ["Si", 0.3333, 0.0, 0.17], ["Si", 0.1667, 0.1667, 0.17], ["Si", 0.3333, 0.5, 0.17], ["Si", 0.5, 0.8333, 0.17], ["Si", 0.5, 0.3333, 0.17], ["Si", 0.6667, 0.6667, 0.17], ["Si", 0.8333, 0.0, 0.17], ["Si", 0.6667, 0.1667, 0.17], ["Si", 0.8333, 0.5, 0.17], ["Si", 0.0, 0.8333, 0.17], ["Si", 0.0, 0.3333, 0.17], ["C", 1.0, 0.5, 0.184], ["C", 0.1667, 0.8333, 0.184], ["C", 0.0, 0.0, 0.184], ["C", 0.1667, 0.3333, 0.184], ["C", 0.3333, 0.6667, 0.184], ["C", 0.3333, 0.1667, 0.184], ["C", 0.5, 0.5, 0.184], ["C", 0.6667, 0.8333, 0.184], ["C", 0.5, 1.0, 0.184], ["C", 0.6667, 0.3333, 0.184], ["C", 0.8333, 0.6667, 0.184], ["C", 0.8333, 0.1667, 0.184], ["Si", 1.0, 0.5, 0.2267], ["Si", 0.1667, 0.8333, 0.2267], ["Si", 0.0, 0.0, 0.2267], ["Si", 0.1667, 0.3333, 0.2267], ["Si", 0.3333, 0.6667, 0.2267], ["Si", 0.3333, 0.1667, 0.2267], ["Si", 0.5, 0.5, 0.2267], ["Si", 0.6667, 0.8333, 0.2267], ["Si", 0.5, 1.0, 0.2267], ["Si", 0.6667, 0.3333, 0.2267], ["Si", 0.8333, 0.6667, 0.2267], ["Si", 0.8333, 0.1667, 0.2267], ["C", 0.1667, 0.6667, 0.2409], ["C", 0.3333, 0.0, 0.2409], ["C", 0.1667, 0.1667, 0.2409], ["C", 0.3333, 0.5, 0.2409], ["C", 0.5, 0.8333, 0.2409], ["C", 0.5, 0.3333, 0.2409], ["C", 0.6667, 0.6667, 0.2409], ["C", 0.8333, 0.0, 0.2409], ["C", 0.6667, 0.1667, 0.2409], ["C", 0.8333, 0.5, 0.2409], ["C", 0.0, 0.8333, 0.2409], ["C", 0.0, 0.3333, 0.2409], ["H", 0.1667, 0.6667, 0.2649], ["H", 0.3333, 0.0, 0.2649], ["H", 0.1667, 0.1667, 0.2649], ["H", 0.3333, 0.5, 0.2649], ["H", 0.5, 0.8333, 0.2649], ["H", 0.5, 0.3333, 0.2649], ["H", 0.6667, 0.6667, 0.2649], ["H", 0.8333, 0.0, 0.2649], ["H", 0.6667, 0.1667, 0.2649], ["H", 0.8333, 0.5, 0.2649], ["H", 0.0, 0.8333, 0.2649], ["H", 0.0, 0.3333, 0.2649], ["O", 0.0411, 0.4854, 0.8716], ["O", 0.0467, 0.3025, 0.7114], ["Si", 0.4494, 0.5963, 0.8312], ["O", 0.4029, 0.1198, 0.8012], ["N", 0.3486, 0.0384, 0.7387], ["Zr", 0.6984, 0.39, 0.7425], ["Si", 0.2466, 0.2896, 0.8302], ["O", 0.9751, 0.4815, 0.9613], ["O", 0.3283, 0.1687, 0.6509], ["O", 0.5159, 0.3602, 0.768], ["Si", 0.1366, 0.83, 0.9266], ["N", 0.8219, 0.3505, 0.7067], ["O", 0.242, 0.9675, 0.8489], ["O", 0.3425, 0.6079, 0.8558], ["Si", 0.9512, 0.3356, 0.6874], ["Zr", 0.9305, 0.12, 0.8857], ["Si", 0.3863, 0.1212, 0.837], ["Si", 0.4168, 0.4336, 0.7716], ["O", 0.8288, 0.1276, 0.964], ["O", 0.0408, 0.0378, 0.6544], ["N", 0.3513, 0.7018, 0.6578], ["O", 0.6853, 0.8428, 0.9659], ["N", 0.0106, 0.8742, 0.7879], ["O", 0.078, 0.6709, 0.9141], ["O", 0.1685, 0.713, 0.7016], ["O", 0.1363, 0.1569, 0.8077], ["Si", 0.3961, 0.6429, 0.9267], ["N", 0.8373, 0.3189, 0.7888], ["Zr", 0.7315, 0.7332, 0.8938], ["O", 0.097, 0.4858, 0.7578], ["O", 0.7418, 0.657, 0.8003], ["N", 0.6071, 0.1223, 0.7539], ["Zr", 0.6919, 0.6222, 0.6835], ["O", 0.2344, 0.1817, 0.702], ["Si", 0.06, 0.7678, 0.6888], ["O", 0.8262, 0.7326, 0.6485], ["O", 0.7651, 0.327, 0.8854], ["O", 0.5069, 0.9941, 0.6513], ["O", 0.6424, 0.8479, 0.6543], ["O", 0.7299, 0.454, 0.837], ["O", 0.1867, 0.3163, 0.6541], ["Si", 0.7771, 0.0168, 0.8321], ["O", 0.166, 0.3398, 0.9637], ["Zr", 0.0345, 0.9066, 0.833], ["Si", 0.4992, 0.2042, 0.9472], ["Si", 0.9735, 0.4914, 0.7784], ["N", 0.3676, 0.4421, 0.81], ["O", 0.8976, 0.1113, 0.768], ["N", 0.3385, 0.2358, 0.8528], ["O", 0.5499, 0.1706, 0.6949], ["Zr", 0.9181, 0.4741, 0.9168], ["O", 0.2635, 0.3684, 0.7532], ["O", 0.7454, 0.9283, 0.8637], ["Zr", 0.8742, 0.3875, 0.8367], ["Si", 0.1991, 0.053, 0.7265], ["O", 0.5355, 0.1493, 0.853], ["O", 0.596, 0.0585, 0.9016], ["O", 0.8954, 0.6501, 0.6935], ["Si", 0.0059, 0.0467, 0.7813], ["O", 0.5461, 0.6581, 0.9142], ["O", 0.9732, 0.2943, 0.9167], ["O", 0.0612, 0.9103, 0.9113], ["O", 0.1294, 0.8177, 0.6541], ["Si", 0.6278, 0.7353, 0.7421], ["Zr", 0.2413, 0.1012, 0.8931], ["Si", 0.7302, 0.6016, 0.8338], ["Si", 0.4309, 0.0466, 0.7723], ["O", 0.1574, 0.8354, 0.9628], ["N", 0.7562, 0.5718, 0.9134], ["N", 0.6594, 0.3515, 0.9605], ["O", 0.6706, 0.3534, 0.6527], ["O", 0.4964, 0.9068, 0.7042], ["N", 0.827, 0.215, 0.66], ["O", 0.8639, 0.7298, 0.8545], ["Si", 0.6841, 0.5227, 0.9483], ["O", 0.6124, 0.731, 0.7065], ["O", 0.3966, 0.8852, 0.7837], ["O", 0.1431, 0.2038, 0.9128], ["O", 0.3518, 0.1845, 0.964], ["O", 0.5271, 0.5189, 0.6532], ["O", 0.1129, 0.0845, 0.752], ["Si", 0.8307, 0.9818, 0.9528], ["O", 0.5923, 0.6075, 0.8507], ["O", 0.8635, 0.1834, 0.8471], ["O", 0.0936, 0.9078, 0.7084], ["N", 0.8855, 0.5728, 0.7627], ["Si", 0.5959, 0.2015, 0.8871], ["N", 0.249, 0.497, 0.9102], ["Si", 0.5381, 0.869, 0.7895], ["O", 0.6232, 0.4622, 0.713], ["Si", 0.1946, 0.1749, 0.6671], ["O", 0.821, 0.6535, 0.967], ["O", 0.2735, 0.5475, 0.7104], ["O", 0.5102, 0.7419, 0.8122], ["Si", 0.219, 0.614, 0.6841], ["O", 0.9788, 0.9935, 0.9659], ["Si", 0.4593, 0.9571, 0.9232], ["Si", 0.705, 0.2644, 0.6779], ["O", 0.0289, 0.5533, 0.8128], ["O", 0.8868, 0.9758, 0.8149], ["O", 0.1559, 0.3368, 0.8546], ["Si", 0.17, 0.4224, 0.7344], ["O", 0.3579, 0.6437, 0.9624], ["N", 0.6678, 0.0256, 0.8059], ["O", 0.535, 0.5114, 0.9636], ["O", 0.0678, 0.4847, 0.6665], ["Si", 0.1962, 0.489, 0.8725], ["Si", 0.7649, 0.1458, 0.7764], ["Si", 0.499, 0.0473, 0.72], ["O", 0.4145, 0.7949, 0.9165], ["Si", 0.1377, 0.3394, 0.9284], ["O", 0.3024, 0.9456, 0.9129], ["Si", 0.5062, 0.8587, 0.6694], ["Si", 0.8697, 0.7176, 0.7734], ["N", 0.498, 0.0393, 0.958], ["O", 0.506, 0.5976, 0.7599], ["O", 0.0453, 0.0467, 0.8662], ["O", 0.7905, 0.7616, 0.7476], ["O", 0.8234, 0.9529, 0.9171], ["O", 0.6101, 0.8625, 0.758], ["N", 0.4777, 0.2227, 0.9099]]}, "structure_after_r2scan": {"lattice_angstrom": [[9.228, 5.328, 0.0], [-9.228, 5.328, 0.0], [0.0, 0.0, 44.433]], "sites_fractional": [["Si", 0.0035, 0.5012, 0.614], ["Si", 0.1594, 0.8326, 0.6179], ["Si", 0.0053, 0.0054, 0.6175], ["Si", 0.1734, 0.3321, 0.6174], ["Si", 0.337, 0.6704, 0.6182], ["Si", 0.3357, 0.1681, 0.6144], ["Si", 0.5051, 0.5042, 0.6173], ["Si", 0.6652, 0.8361, 0.6174], ["Si", 0.4987, 0.9997, 0.6148], ["Si", 0.6655, 0.3371, 0.6164], ["Si", 0.8329, 0.6817, 0.6154], ["Si", 0.8314, 0.1736, 0.6209], ["C", 0.1681, 0.6685, 0.6039], ["C", 0.3305, 0.9975, 0.6027], ["C", 0.1686, 0.1688, 0.6009], ["C", 0.3347, 0.5025, 0.6041], ["C", 0.4994, 0.8336, 0.6015], ["C", 0.5018, 0.3364, 0.6019], ["C", 0.6636, 0.6706, 0.601], ["C", 0.8351, 0.0057, 0.6057], ["C", 0.6674, 0.1703, 0.6031], ["C", 0.8367, 0.5064, 0.6044], ["C", 0.0026, 0.84, 0.6015], ["C", 0.0027, 0.3335, 0.6046], ["Si", 0.1671, 0.6669, 0.5602], ["Si", 0.3319, 0.9989, 0.5602], ["Si", 0.1668, 0.1668, 0.5596], ["Si", 0.334, 0.5006, 0.5609], ["Si", 0.4997, 0.8323, 0.5599], ["Si", 0.5002, 0.3339, 0.5599], ["Si", 0.6655, 0.6677, 0.5597], ["Si", 0.8335, 0.001, 0.5615], ["Si", 0.667, 0.1669, 0.5605], ["Si", 0.8342, 0.5013, 0.5603], ["Si", 0.0008, 0.8354, 0.5599], ["Si", 0.0003, 0.3325, 0.5606], ["C", 0.1667, 0.5, 0.546], ["C", 0.3333, 0.8333, 0.546], ["C", 0.1667, 1.0, 0.546], ["C", 0.3333, 0.3333, 0.546], ["C", 0.5, 0.6667, 0.546], ["C", 0.5, 0.1667, 0.546], ["C", 0.6667, 0.5, 0.546], ["C", 0.8333, 0.8333, 0.546], ["C", 0.6667, 1.0, 0.546], ["C", 0.8333, 0.3333, 0.546], ["C", 0.0, 0.6667, 0.546], ["C", 0.0, 0.1667, 0.546], ["Si", 0.1667, 0.5, 0.5034], ["Si", 0.3333, 0.8333, 0.5034], ["Si", 0.1667, 1.0, 0.5034], ["Si", 0.3333, 0.3333, 0.5034], ["Si", 0.5, 0.6667, 0.5034], ["Si", 0.5, 0.1667, 0.5034], ["Si", 0.6667, 0.5, 0.5034], ["Si", 0.8333, 0.8333, 0.5034], ["Si", 0.6667, 1.0, 0.5034], ["Si", 0.8333, 0.3333, 0.5034], ["Si", 0.0, 0.6667, 0.5034], ["Si", 0.0, 0.1667, 0.5034], ["C", 0.1667, 0.6667, 0.4892], ["C", 0.3333, 0.0, 0.4892], ["C", 0.1667, 0.1667, 0.4892], ["C", 0.3333, 0.5, 0.4892], ["C", 0.5, 0.8333, 0.4892], ["C", 0.5, 0.3333, 0.4892], ["C", 0.6667, 0.6667, 0.4892], ["C", 0.8333, 0.0, 0.4892], ["C", 0.6667, 0.1667, 0.4892], ["C", 0.8333, 0.5, 0.4892], ["C", 0.0, 0.8333, 0.4892], ["C", 0.0, 0.3333, 0.4892], ["Si", 0.1667, 0.6667, 0.4467], ["Si", 0.3333, 0.0, 0.4467], ["Si", 0.1667, 0.1667, 0.4467], ["Si", 0.3333, 0.5, 0.4467], ["Si", 0.5, 0.8333, 0.4467], ["Si", 0.5, 0.3333, 0.4467], ["Si", 0.6667, 0.6667, 0.4467], ["Si", 0.8333, 0.0, 0.4467], ["Si", 0.6667, 0.1667, 0.4467], ["Si", 0.8333, 0.5, 0.4467], ["Si", 0.0, 0.8333, 0.4467], ["Si", 0.0, 0.3333, 0.4467], ["C", 1.0, 0.5, 0.4327], ["C", 0.1667, 0.8333, 0.4327], ["C", 0.0, 0.0, 0.4327], ["C", 0.1667, 0.3333, 0.4327], ["C", 0.3333, 0.6667, 0.4327], ["C", 0.3333, 0.1667, 0.4327], ["C", 0.5, 0.5, 0.4327], ["C", 0.6667, 0.8333, 0.4327], ["C", 0.5, 1.0, 0.4327], ["C", 0.6667, 0.3333, 0.4327], ["C", 0.8333, 0.6667, 0.4327], ["C", 0.8333, 0.1667, 0.4327], ["Si", 1.0, 0.5, 0.3901], ["Si", 0.1667, 0.8333, 0.3901], ["Si", 0.0, 0.0, 0.3901], ["Si", 0.1667, 0.3333, 0.3901], ["Si", 0.3333, 0.6667, 0.3901], ["Si", 0.3333, 0.1667, 0.3901], ["Si", 0.5, 0.5, 0.3901], ["Si", 0.6667, 0.8333, 0.3901], ["Si", 0.5, 1.0, 0.3901], ["Si", 0.6667, 0.3333, 0.3901], ["Si", 0.8333, 0.6667, 0.3901], ["Si", 0.8333, 0.1667, 0.3901], ["C", 0.1667, 0.6667, 0.3759], ["C", 0.3333, 0.0, 0.3759], ["C", 0.1667, 0.1667, 0.3759], ["C", 0.3333, 0.5, 0.3759], ["C", 0.5, 0.8333, 0.3759], ["C", 0.5, 0.3333, 0.3759], ["C", 0.6667, 0.6667, 0.3759], ["C", 0.8333, 0.0, 0.3759], ["C", 0.6667, 0.1667, 0.3759], ["C", 0.8333, 0.5, 0.3759], ["C", 0.0, 0.8333, 0.3759], ["C", 0.0, 0.3333, 0.3759], ["H", 0.1667, 0.6667, 0.3518], ["H", 0.3333, 0.0, 0.3518], ["H", 0.1667, 0.1667, 0.3518], ["H", 0.3333, 0.5, 0.3518], ["H", 0.5, 0.8333, 0.3518], ["H", 0.5, 0.3333, 0.3518], ["H", 0.6667, 0.6667, 0.3518], ["H", 0.8333, 0.0, 0.3518], ["H", 0.6667, 0.1667, 0.3518], ["H", 0.8333, 0.5, 0.3518], ["H", 0.0, 0.8333, 0.3518], ["H", 0.0, 0.3333, 0.3518], ["Si", 0.9942, 0.4933, 0.9975], ["Si", 0.1635, 0.8295, 0.999], ["Si", 0.9974, 0.9962, 0.0021], ["Si", 0.1649, 0.3307, 0.0001], ["Si", 0.336, 0.6594, 0.9982], ["Si", 0.3332, 0.1665, 0.0007], ["Si", 0.5035, 0.498, 0.0003], ["Si", 0.6658, 0.8299, 0.0024], ["Si", 0.4971, 0.0013, 0.9968], ["Si", 0.668, 0.3345, 0.9999], ["Si", 0.8317, 0.664, 0.0027], ["Si", 0.8311, 0.1592, 0.0003], ["C", 0.1666, 0.6616, 0.0112], ["C", 0.3307, 0.9969, 0.0133], ["C", 0.1658, 0.1648, 0.0138], ["C", 0.334, 0.4954, 0.0137], ["C", 0.4972, 0.8326, 0.0122], ["C", 0.5003, 0.3314, 0.015], ["C", 0.6649, 0.6645, 0.0158], ["C", 0.8319, 0.9967, 0.0164], ["C", 0.6656, 0.1648, 0.0126], ["C", 0.8339, 0.4975, 0.0147], ["C", 0.0001, 0.8308, 0.0146], ["C", 0.9976, 0.3296, 0.0132], ["Si", 0.1666, 0.6654, 0.0554], ["Si", 0.3331, 0.9992, 0.0561], ["Si", 0.1667, 0.1665, 0.0567], ["Si", 0.3336, 0.4991, 0.0564], ["Si", 0.4988, 0.8337, 0.0559], ["Si", 0.5002, 0.3332, 0.0569], ["Si", 0.666, 0.6661, 0.0574], ["Si", 0.8331, 0.9996, 0.0577], ["Si", 0.6661, 0.1663, 0.056], ["Si", 0.8334, 0.4988, 0.0568], ["Si", 0.0002, 0.8329, 0.057], ["Si", 0.9992, 0.3328, 0.0562], ["C", 0.1667, 0.5, 0.0707], ["C", 0.3333, 0.8333, 0.0707], ["C", 0.1667, 1.0, 0.0707], ["C", 0.3333, 0.3333, 0.0707], ["C", 0.5, 0.6667, 0.0707], ["C", 0.5, 0.1667, 0.0707], ["C", 0.6667, 0.5, 0.0707], ["C", 0.8333, 0.8333, 0.0707], ["C", 0.6667, 1.0, 0.0707], ["C", 0.8333, 0.3333, 0.0707], ["C", 0.0, 0.6667, 0.0707], ["C", 0.0, 0.1667, 0.0707], ["Si", 0.1667, 0.5, 0.1133], ["Si", 0.3333, 0.8333, 0.1133], ["Si", 0.1667, 1.0, 0.1133], ["Si", 0.3333, 0.3333, 0.1133], ["Si", 0.5, 0.6667, 0.1133], ["Si", 0.5, 0.1667, 0.1133], ["Si", 0.6667, 0.5, 0.1133], ["Si", 0.8333, 0.8333, 0.1133], ["Si", 0.6667, 1.0, 0.1133], ["Si", 0.8333, 0.3333, 0.1133], ["Si", 0.0, 0.6667, 0.1133], ["Si", 0.0, 0.1667, 0.1133], ["C", 0.1667, 0.6667, 0.1275], ["C", 0.3333, 0.0, 0.1275], ["C", 0.1667, 0.1667, 0.1275], ["C", 0.3333, 0.5, 0.1275], ["C", 0.5, 0.8333, 0.1275], ["C", 0.5, 0.3333, 0.1275], ["C", 0.6667, 0.6667, 0.1275], ["C", 0.8333, 0.0, 0.1275], ["C", 0.6667, 0.1667, 0.1275], ["C", 0.8333, 0.5, 0.1275], ["C", 0.0, 0.8333, 0.1275], ["C", 0.0, 0.3333, 0.1275], ["Si", 0.1667, 0.6667, 0.17], ["Si", 0.3333, 0.0, 0.17], ["Si", 0.1667, 0.1667, 0.17], ["Si", 0.3333, 0.5, 0.17], ["Si", 0.5, 0.8333, 0.17], ["Si", 0.5, 0.3333, 0.17], ["Si", 0.6667, 0.6667, 0.17], ["Si", 0.8333, 0.0, 0.17], ["Si", 0.6667, 0.1667, 0.17], ["Si", 0.8333, 0.5, 0.17], ["Si", 0.0, 0.8333, 0.17], ["Si", 0.0, 0.3333, 0.17], ["C", 1.0, 0.5, 0.184], ["C", 0.1667, 0.8333, 0.184], ["C", 0.0, 0.0, 0.184], ["C", 0.1667, 0.3333, 0.184], ["C", 0.3333, 0.6667, 0.184], ["C", 0.3333, 0.1667, 0.184], ["C", 0.5, 0.5, 0.184], ["C", 0.6667, 0.8333, 0.184], ["C", 0.5, 1.0, 0.184], ["C", 0.6667, 0.3333, 0.184], ["C", 0.8333, 0.6667, 0.184], ["C", 0.8333, 0.1667, 0.184], ["Si", 1.0, 0.5, 0.2267], ["Si", 0.1667, 0.8333, 0.2267], ["Si", 0.0, 0.0, 0.2267], ["Si", 0.1667, 0.3333, 0.2267], ["Si", 0.3333, 0.6667, 0.2267], ["Si", 0.3333, 0.1667, 0.2267], ["Si", 0.5, 0.5, 0.2267], ["Si", 0.6667, 0.8333, 0.2267], ["Si", 0.5, 1.0, 0.2267], ["Si", 0.6667, 0.3333, 0.2267], ["Si", 0.8333, 0.6667, 0.2267], ["Si", 0.8333, 0.1667, 0.2267], ["C", 0.1667, 0.6667, 0.2409], ["C", 0.3333, 0.0, 0.2409], ["C", 0.1667, 0.1667, 0.2409], ["C", 0.3333, 0.5, 0.2409], ["C", 0.5, 0.8333, 0.2409], ["C", 0.5, 0.3333, 0.2409], ["C", 0.6667, 0.6667, 0.2409], ["C", 0.8333, 0.0, 0.2409], ["C", 0.6667, 0.1667, 0.2409], ["C", 0.8333, 0.5, 0.2409], ["C", 0.0, 0.8333, 0.2409], ["C", 0.0, 0.3333, 0.2409], ["H", 0.1667, 0.6667, 0.2649], ["H", 0.3333, 0.0, 0.2649], ["H", 0.1667, 0.1667, 0.2649], ["H", 0.3333, 0.5, 0.2649], ["H", 0.5, 0.8333, 0.2649], ["H", 0.5, 0.3333, 0.2649], ["H", 0.6667, 0.6667, 0.2649], ["H", 0.8333, 0.0, 0.2649], ["H", 0.6667, 0.1667, 0.2649], ["H", 0.8333, 0.5, 0.2649], ["H", 0.0, 0.8333, 0.2649], ["H", 0.0, 0.3333, 0.2649], ["O", 0.0361, 0.4728, 0.8713], ["O", 0.0442, 0.2897, 0.7108], ["Si", 0.4427, 0.5799, 0.8307], ["O", 0.3914, 0.0953, 0.8008], ["N", 0.3422, 0.022, 0.7379], ["Zr", 0.6926, 0.3716, 0.7438], ["Si", 0.2389, 0.2735, 0.8298], ["O", 0.9717, 0.4747, 0.961], ["O", 0.3269, 0.1653, 0.6508], ["O", 0.5076, 0.34, 0.7683], ["Si", 0.1291, 0.8193, 0.9263], ["N", 0.8171, 0.3353, 0.7072], ["O", 0.236, 0.9492, 0.8494], ["O", 0.3347, 0.5941, 0.8547], ["Si", 0.9478, 0.3256, 0.6875], ["Zr", 0.9288, 0.1109, 0.885], ["Si", 0.3783, 0.1018, 0.8367], ["Si", 0.4109, 0.4165, 0.7715], ["O", 0.8256, 0.1244, 0.9637], ["O", 0.0396, 0.0319, 0.654], ["N", 0.349, 0.6938, 0.6575], ["O", 0.6833, 0.8401, 0.9656], ["N", 0.0048, 0.8585, 0.7888], ["O", 0.0704, 0.6604, 0.9134], ["O", 0.1726, 0.7083, 0.7014], ["O", 0.1284, 0.1467, 0.8068], ["Si", 0.3909, 0.635, 0.9266], ["N", 0.831, 0.3022, 0.7879], ["Zr", 0.7262, 0.7227, 0.8937], ["O", 0.0923, 0.4692, 0.7575], ["O", 0.7359, 0.6378, 0.8003], ["N", 0.5992, 0.1045, 0.7538], ["Zr", 0.6907, 0.6038, 0.6835], ["O", 0.2279, 0.1669, 0.702], ["Si", 0.0592, 0.7558, 0.6881], ["O", 0.823, 0.7252, 0.649], ["O", 0.7607, 0.3122, 0.8851], ["O", 0.5003, 0.9863, 0.6511], ["O", 0.6409, 0.8464, 0.654], ["O", 0.7217, 0.4351, 0.8368], ["O", 0.1845, 0.3095, 0.654], ["Si", 0.7701, 0.9995, 0.8317], ["O", 0.1644, 0.3329, 0.9634], ["Zr", 0.0266, 0.8864, 0.8339], ["Si", 0.4959, 0.1967, 0.9468], ["Si", 0.9685, 0.4745, 0.778], ["N", 0.36, 0.4263, 0.8095], ["O", 0.8902, 0.093, 0.7677], ["N", 0.3294, 0.2166, 0.8518], ["O", 0.5465, 0.1591, 0.6947], ["Zr", 0.9116, 0.4627, 0.917], ["O", 0.2597, 0.352, 0.7523], ["O", 0.7403, 0.9134, 0.8635], ["Zr", 0.868, 0.3713, 0.8365], ["Si", 0.1912, 0.0364, 0.7262], ["O", 0.5298, 0.1355, 0.8526], ["O", 0.5883, 0.0444, 0.9012], ["O", 0.8966, 0.6304, 0.6914], ["Si", 0.9996, 0.0304, 0.7816], ["O", 0.5426, 0.6535, 0.9142], ["O", 0.971, 0.2844, 0.9163], ["O", 0.0531, 0.8979, 0.9102], ["O", 0.1293, 0.8112, 0.6538], ["Si", 0.6257, 0.7187, 0.7419], ["Zr", 0.237, 0.0902, 0.8927], ["Si", 0.7215, 0.5829, 0.8339], ["Si", 0.4213, 0.0249, 0.7718], ["O", 0.1506, 0.8271, 0.9624], ["N", 0.7496, 0.5606, 0.913], ["N", 0.6557, 0.345, 0.9601], ["O", 0.6679, 0.3465, 0.6532], ["O", 0.4978, 0.8978, 0.7038], ["N", 0.8252, 0.2097, 0.6595], ["O", 0.8551, 0.7104, 0.8545], ["Si", 0.6797, 0.5157, 0.9481], ["O", 0.6134, 0.7144, 0.7061], ["O", 0.3895, 0.8638, 0.7826], ["O", 0.141, 0.1941, 0.9125], ["O", 0.3502, 0.1793, 0.9638], ["O", 0.5257, 0.5116, 0.653], ["O", 0.1049, 0.0649, 0.7521], ["Si", 0.8279, 0.9791, 0.9524], ["O", 0.5836, 0.589, 0.8505], ["O", 0.8579, 0.1677, 0.8463], ["O", 0.0842, 0.8926, 0.7078], ["N", 0.8813, 0.5568, 0.7625], ["Si", 0.5903, 0.1882, 0.8867], ["N", 0.2462, 0.4867, 0.9099], ["Si", 0.5326, 0.851, 0.7889], ["O", 0.6227, 0.4468, 0.7137], ["Si", 0.192, 0.168, 0.6672], ["O", 0.8167, 0.6481, 0.9664], ["O", 0.2709, 0.536, 0.7105], ["O", 0.5082, 0.7252, 0.8117], ["Si", 0.2184, 0.6044, 0.6842], ["O", 0.9761, 0.9909, 0.9654], ["Si", 0.4525, 0.9466, 0.9233], ["Si", 0.7022, 0.2551, 0.6781], ["O", 0.0219, 0.5346, 0.8125], ["O", 0.8808, 0.9595, 0.8148], ["O", 0.1499, 0.3222, 0.8549], ["Si", 0.1669, 0.4081, 0.734], ["O", 0.3552, 0.6393, 0.9622], ["N", 0.6604, 0.0081, 0.8055], ["O", 0.5322, 0.5064, 0.9634], ["O", 0.0661, 0.4763, 0.6672], ["Si", 0.1911, 0.4764, 0.8723], ["Si", 0.7585, 0.1283, 0.7761], ["Si", 0.4948, 0.0352, 0.7197], ["O", 0.4032, 0.7836, 0.9157], ["Si", 0.1348, 0.329, 0.9283], ["O", 0.295, 0.9358, 0.9131], ["Si", 0.5027, 0.8521, 0.6689], ["Si", 0.866, 0.7012, 0.7738], ["N", 0.4937, 0.0314, 0.9578], ["O", 0.5036, 0.5796, 0.7594], ["O", 0.0406, 0.0346, 0.8654], ["O", 0.7884, 0.7466, 0.7479], ["O", 0.8206, 0.9486, 0.9168], ["O", 0.6051, 0.8448, 0.7575], ["N", 0.4736, 0.211, 0.9094]]}, "definitions": "The barrier for holes is the channel's valence edge less the insulator's, and that for electrons is the insulator's conduction edge less the channel's. By our own rule, the glass's valence edge passes over one filled level for every 20 anions, which in oxides usually puts it 0.2 to 0.7 eV under the highest, and with nitrogen can put it further. Its conduction edge passes over up to as many empty levels that are spread over fewer than ten atoms.", "run_times": ["r²SCAN and HSE06 on the channel's crystal (8 atoms): 8 s on 16 vCPUs (Intel Xeon).", "melt, quench and vibrations of the glass with PET-MAD, 6 runs (113 atoms): 1,919 to 2,531 s each on 4 vCPUs (AMD EPYC).", "r²SCAN relaxation of the glass in the DFT code, 6 runs (113 atoms): 293 to 877 s each on 16 vCPUs (Intel Xeon).", "levels of the glass in the DFT code, once with HSE06 and twice with dielectric-dependent PBE0, 6 runs (113 atoms): 265 to 465 s each on 16 vCPUs (Intel Xeon).", "melt and quench of the insulator on the channel with PET-MAD, 10 runs (289 atoms): 827 to 1,871 s each on 16 vCPUs (AMD EPYC, Intel Xeon).", "r²SCAN relaxation of the stack in the DFT code, 10 runs (385 atoms): 157 to 227 s each on 16 vCPUs (AMD EPYC, Intel Xeon)."]}